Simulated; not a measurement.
{"formula": "Sr2AlO3F", "space_group": "P4/nmm", "property": "spin–orbit splittings at the band edges", "method": {"name": "r²SCAN with spin–orbit coupling", "program": "dft", "known_error": "In our tests on 11 semiconductors with no atom heavier than tellurium, r²SCAN's split-off energies were typically 5% under the measured ones (in Carrier and Wei, arXiv:cond-mat/0403409), while its gaps are usually too narrow, and its spin splittings have had only one test against measurement (Sakano et al., arXiv:1205.3005)."}, "notes": ["The bands, and so the gap, were made self-consistent with spin–orbit coupling, with no atom moved.", "The crystal has an inversion, which with time reversal keeps every level twofold, so no band's spins are split.", "Coordinates of k are in the reciprocal axes of the conventional cell.", "The remaining notes are on the crystal's structure and ground state.", "The gap in r²SCAN is typically 20 to 30% too narrow, by our tests."], "structure": {"origin_choice": 2, "cell": {"a": 3.725, "c": 13.21}, "sites": [["Sr", "2c", 0.25, 0.25, 0.1018], ["Sr", "2c", 0.25, 0.25, 0.3765], ["Al", "2c", 0.25, 0.25, 0.7743], ["O", "2c", 0.25, 0.25, 0.9117], ["O", "4f", 0.75, 0.25, 0.2513], ["F", "2c", 0.25, 0.25, 0.5686]], "relaxed_in": "r²SCAN", "starting_structure": "a calculated one, made by putting other elements into a structure from the Materials Project or the Crystallography Open Database and relaxing it with the learned potential PET-OMat"}, "values": {"r²SCAN_gap_without_the_coupling_eV": 4.07, "r²SCAN_gap_with_the_coupling_eV": 4.07, "valence_top_at": "near k = (0.5, 0.5, 0.17)", "conduction_bottom_at": "Γ", "valence_spin_splitting_meV": 0, "valence_spin_splitting_coefficient_α_eV_Å": 0, "conduction_spin_splitting_meV": 0, "conduction_spin_splitting_coefficient_α_eV_Å": 0}, "ground_state": {"method": "r²SCAN", "program": "dft", "energy_above_hull_meV_per_atom": 17, "magnetic_order": "none"}, "notes_on_the_results": {"notes": ["Without the coupling, neither edge is a threefold level that lies clear of the other bands, so no split-off energy is given."]}, "run_times": {"this_property": ["r²SCAN+SOC single point with band energies (14 atoms, 50 k-points, with a search for the band edges over many further k-points): 12 s on 16 vCPUs (AMD EPYC)."]}}